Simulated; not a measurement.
{"material": "amorphous Zn₀.₇La₀.₃O₀.₈₄N₀.₂₁ on 4H-SiC", "family": "amorphous insulators on GaN and silicon carbide", "design": {"channel": "4H-SiC", "host": "Zn", "guest": "La", "share": 0.3, "nitrogen": 0.2}, "what": "band alignment of amorphous Zn₀.₇La₀.₃O₀.₈₄N₀.₂₁ on 4H-SiC(0001)", "method": "The line-up is the mean of 10 stacks in r²SCAN, and the insulator's edges are the median of 6 vibrating cells in dielectric-dependent PBE0. All were quenched with the learned potential PET-MAD. The channel's edges are HSE06's, with spin–orbit coupling. The code is our DFT code, but for the channel's lattice and spin–orbit shift and the permittivity, which are VASP's. The interfaces are abrupt, with no interlayer. A stack has a gap if r²SCAN gives it over 0.3 eV at its one k-point. The others are averaged in, and the barriers are unsound if they are the majority. The optical permittivity is from r²SCAN in VASP.", "check_against_measurements": {"summary": "Barriers for holes were compared with 18 photoemission values from three groups, mostly of simple oxides on GaN. A change of insulator within one group's values was 0.63 eV off, against 1.03 eV for predicting no change, but among the metal oxides alone it was hardly better than predicting no change. Barriers for electrons failed the same check (1.6 eV off, no better than no change), and oxynitrides, the interface's own dipole and the other properties are unchecked.", "properties": {"barrier for holes": {"bar": "missed, with an error in a change of 0.63 eV, where 0.5 was allowed and predicting no change gives 1.03", "least_change_taken_as_resolved": "0.65 eV"}}, "failed": {"barrier for electrons": "an error in a change of 1.63 eV, against a bar of 0.50 and 1.60 for predicting no change"}}, "known_limit": "Against 12 measured cases on GaN and SiC, ten of this method's conduction edges were within about 0.8 eV, as often high as low. MgO's was about 3 eV too low, and that of an oxide of Al and Ti 1.5 eV too high. So a change in the barrier for electrons between insulators was no better than predicting none.", "caveats": ["By our own rule, a cell is partly crystallised if its cations' strongest Bragg peak is over half a perfect crystal's. Glassy ones have 0.15 to 0.4 of it, and some lie between.", "The hybrid's gaps of these glasses can miss those of real films by about 2 eV either way. Silica's is 9.9 eV against a measured 8.9 (Afanas'ev and Stesmans, 2000), and MgO's barriers on GaN are 2.3 eV for holes and 0.1 for electrons, against a measured 1.2 and 2.8 (Supardan and colleagues, 2019)."], "percent_of_stacks_with_a_gap": 60.0, "channel_gap_ev": 3.137, "values": {"electron_barrier_ev": -1.105, "hole_barrier_ev": 0.995, "insulator_gap_ev": 3.027, "density_g_cm3": 5.596, "optical_permittivity": 4.44}, "standard_errors_of_sampling": {"electron_barrier_ev": 0.118, "hole_barrier_ev": 0.12, "insulator_gap_ev": 0.074, "density_g_cm3": 0.053, "optical_permittivity": 0.048}, "partly_crystallised_but_counted_with_the_rest": {"stacks": "0 of 10", "cells_of_the_glass": "0 of 6"}, "definitions": "The barrier for holes is the channel's valence edge less the insulator's, and that for electrons is the insulator's conduction edge less the channel's. By our own rule, the glass's valence edge passes over one filled level for every 20 anions, which in oxides usually puts it 0.2 to 0.7 eV under the highest, and with nitrogen can put it further. Its conduction edge passes over up to as many empty levels that are spread over fewer than ten atoms.", "run_times": ["r²SCAN and HSE06 on the channel's crystal in our DFT code (8 atoms): 8 s on 16 vCPUs (Intel Xeon).", "melt, quench and vibrations of the glass with PET-MAD, 6 runs (123 atoms): 1,294 to 2,253 s each on 4 vCPUs (Intel Xeon).", "r²SCAN relaxation of the glass in our DFT code, 6 runs (123 atoms): 204 to 698 s each on 16 vCPUs (AMD EPYC, Intel Xeon).", "levels of the glass in our DFT code, once with HSE06 and twice with dielectric-dependent PBE0, 6 runs (123 atoms): 551 to 966 s each on 16 vCPUs (AMD EPYC, Intel Xeon).", "melt and quench of the insulator on the channel with PET-MAD, 10 runs (295 atoms): 627 to 1,708 s each on 16 vCPUs (AMD EPYC, Intel Xeon).", "r²SCAN relaxation of the stack in our DFT code, 10 runs (391 atoms): 242 to 934 s each on 16 vCPUs (AMD EPYC, Intel Xeon)."]}